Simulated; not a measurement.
{"material": "amorphous Al₅₀Si₃₈Zr₁₂ oxide", "nominal_atomic_percent": {"Al": 18.18, "O": 63.64, "Si": 13.82, "Zr": 4.36}, "how_its_cells_were_made": "The learned potential PET-MAD-S 1.6 cooled 6 melts of about 99 atoms (starting temperature 3700 to 4300 K) at 82 to 94 K/ps, with its pressure corrected to DFT's, to 45% of their starting temperature, and then to 300 K in a few ps. VASP, in r²SCAN+rVV10 without spin, then relaxed each glass's atoms and volume at 0 K. Springs kept the hot anions from pairing. So fast a quench leaves more disorder than a real glass has, and the composition may really crystallise or unmix.", "cell": "Number 3 of 6. One cell's values scatter about the glass's.", "atoms_in_the_cell": {"Al": 18, "O": 63, "Si": 14, "Zr": 4}, "structure": {"method": "A learned potential's quench, last relaxed in r²SCAN+rVV10 by our DFT code.", "cubic_cell_side_angstrom": 10.621, "positions_angstrom": {"Al": [[6.32, 2.02, 0.13], [2.01, 1.71, 6.19], [7.04, 5.24, 2.66], [9.88, 9.07, 8.69], [5.93, 6.37, 7.06], [8.69, 7.34, 3.25], [8.34, 5.12, 5.59], [8.82, 7.14, 0.5], [7.13, 2.33, 7.96], [6.61, 8.5, 1.66], [9.48, 4.09, 9.69], [7.84, 10.23, 10.16], [6.93, 9.99, 4.4], [3.08, 5.6, 10.02], [0.52, 4.3, 5.49], [0.77, 6.61, 9.65], [7.81, 8.29, 7.13], [2.69, 8.6, 8.57]], "O": [[8.11, 8.76, 0.67], [8.05, 3.77, 8.59], [6.8, 0.99, 3.74], [6.35, 3.77, 10.48], [1.65, 4.97, 4.35], [10.15, 5.74, 6.01], [2.69, 1.45, 7.92], [6.97, 4.08, 6.07], [3.2, 4.35, 2.07], [9.9, 6.69, 1.97], [4.91, 8.37, 2.23], [2.31, 1.13, 2.94], [7.85, 1.39, 0.99], [2.14, 9.14, 2.05], [1.3, 7.89, 6.01], [9.62, 1.98, 2.83], [1.55, 5.83, 0.38], [1.88, 10.61, 5.76], [9.67, 10.49, 10.01], [0.16, 5.12, 8.85], [3.28, 2.66, 5.49], [8.1, 5.77, 3.95], [7.48, 8.75, 3.27], [5.9, 8.19, 7.29], [1.18, 3.49, 6.95], [9.81, 7.86, 4.48], [7.37, 6.71, 1.69], [9.32, 3.6, 0.71], [4.6, 1.21, 9.8], [5.09, 3.07, 3.91], [7.11, 1.21, 9.31], [3.13, 8.68, 4.32], [6.12, 9.91, 0.29], [0.22, 2.76, 9.23], [10.01, 0.1, 7.52], [5.39, 2.01, 1.61], [0.86, 3.65, 2.37], [7.6, 6.6, 6.49], [4.4, 5.98, 0.43], [2.68, 4.16, 9.1], [8.04, 9.15, 8.66], [3.43, 8.83, 6.88], [1.15, 9.38, 8.72], [8.36, 5.65, 10.07], [5.29, 2.63, 7.69], [9.66, 8.02, 7.19], [9.47, 3.6, 5.04], [2.99, 6.74, 2.58], [6.01, 5.69, 8.66], [7.95, 9.69, 5.93], [5.02, 0.13, 7.47], [7.4, 3.4, 2.59], [0.91, 2.39, 4.81], [5.38, 5.52, 2.96], [3.92, 0.02, 1.3], [5.4, 9.63, 5.14], [4.64, 5.63, 6.19], [3.86, 9.28, 9.6], [7.89, 1.56, 6.68], [10.09, 7.67, 9.89], [1.55, 0.65, 0.44], [2.38, 6.92, 8.93], [9.6, 0.75, 5.0]], "Si": [[4.31, 1.39, 8.19], [6.12, 2.22, 2.99], [8.89, 0.37, 6.4], [1.23, 3.86, 8.52], [3.39, 8.33, 2.76], [5.01, 9.38, 6.64], [7.03, 4.83, 9.51], [4.6, 10.31, 10.54], [8.65, 2.56, 1.7], [4.14, 5.66, 1.99], [9.96, 2.17, 4.37], [2.37, 0.11, 1.71], [10.39, 7.39, 5.88], [2.31, 9.1, 5.61]], "Zr": [[1.06, 5.51, 2.38], [0.64, 0.69, 9.36], [5.04, 3.78, 5.83], [2.57, 3.02, 3.45]]}}, "density": {"method": "The volume that VASP's r²SCAN+rVV10 gave after the learned potential's quench.", "known_error": "It was 4% from the measured density (root mean square) in 45 oxide glasses and dense films.", "g_per_cm3": 3.12}, "thermal_conductivity": {"method": "Calculated by the harmonic theory of Allen and Feldman, in r²SCAN+rVV10 without spin, by our plane-wave PAW DFT code. That relaxed the cell's atoms again at its volume, to 0.003 eV/Å, and found its force constants by perturbation theory, at 500 eV and Γ. They were interpolated to 4×4×4 wavevectors, with the long-ranged forces of the Born charges. A mode's diffusivity sums its couplings to the others by the heat flux, and we gave that sum's delta function a Gaussian's standard deviation of 1.5 meV, which is four spacings of the lower half of the modes. The modes have Bose–Einstein statistics, and the structure is frozen at every temperature. Anharmonicity, the long free paths of sound waves, any electrons' heat and a film's interfaces are left out.", "known_error": "It usually reads low, and it failed its check on films. For about 55 bulk oxide glasses at room temperature, it gave a median 0.8 of the measured value, and 0.65 to 1.1 for eight in ten. About a quarter of those were measured as diffusivities, which we multiplied by our own heat capacities. For 19 oxide and nitride films the median was 0.8 too, but that range was 0.5 to 1.6, and it predicted the changes between one laboratory's films no better than assuming none. In–Zn and In–Ga–Zn oxides read 0.45 to 0.75, and no oxide of Hf or Zr could be checked. Other temperatures are nearly unchecked, and the cold values can be much lower still, as Si₃N₄'s was at 100 K.", "at_300_k_w_per_m_k": 1.05, "along_x_y_and_z_at_300_k_w_per_m_k": [0.968, 1.06, 1.13], "by_temperature_w_per_m_k": {"100 K": 0.459, "150 K": 0.682, "200 K": 0.846, "250 K": 0.966, "300 K": 1.05, "400 K": 1.17, "500 K": 1.24, "600 K": 1.28}}, "dielectric_response": {"method": "Perturbation theory in r²SCAN+rVV10 by our DFT code, on a shifted 2×2×2 mesh, with the ions' part from the harmonic modes at Γ. One soft mode can dominate that part in a cell.", "known_error": "These weren't themselves checked against measurements. In 356 oxide cells both constants were a median 2% above those of a method in VASP, whose static constant erred by about 25% against measured oxides. That one was 1.6 to 1.8 times too high for five of nine films with much La or Zr, and only 0.4 to 0.6 of the four highest measured constants, those of Nb₂O₅, SrTa₂O₆, LaLuO₃ and a bismuth borate.", "electronic_dielectric_constant": 2.76, "static_dielectric_constant": 7.43, "mean_born_charges_e": {"Al": 2.85, "O": -1.81, "Si": 3.27, "Zr": 4.29}}, "run_times": ["r²SCAN+rVV10 relaxation, perturbation theory with a field and Allen–Feldman sums in our DFT code (99 atoms): 396 s on 16 vCPUs (AMD EPYC)."]}